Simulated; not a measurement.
{"formula": "TiVMoMn", "space_group": "P4mm", "property": "optical response and colour of a metal", "method": {"name": "r²SCAN", "program": "dft", "known_error": "In our tests on 21 metals, its reflectance near 633 nm missed the measured one by 4 percentage points in the median, but by 19 to 28 in copper, TiN and AuAl₂, and in an earlier test by 38 in VN."}, "notes": ["The spectrum is that of independent particles, without local fields or spin–orbit coupling. The free electrons' damping isn't calculated, but taken as 0.1 eV. The transitions between bands are smeared by 0.1 eV, and their lifetimes, which would smooth peaks and dips, are left out.", "A reflectance is a flat surface's at normal incidence, and the colour is that of its mirror reflection in daylight. They and ε are means over polarisations. The film is free-standing and has that mean ε, and the sunlight is AM1.5G. The sphere is far smaller than the wavelength, and a value for a range is a mean over photon energy.", "These are the figures of the magnetic order that is given, and can change much with that order. The plasma energy and colour can be far off if the moments are false.", "The lowest plasmon is taken as the first energy at which ε₁ rises through zero with an ε₂ under 2, or under 5 if that zero is sharp. The strongest peak of energy loss can lie far higher. Over 8 eV ε₁ often grazes zero, so the plasmon can be many eV wide, and another zero could have counted. Its energy hasn't been tested against measurement.", "The remaining notes are on the crystal's structure and ground state.", "r²SCAN can give a metal moments that are too large, or that the real one lacks, and can choose the wrong order."], "values": {"unscreened_plasma_energy_of_free_electrons_eV": 3.61, "least_unscreened_plasma_energy_over_polarisations_eV": 1.36, "polarisation_of_plasmon_and_onset": "across c", "lowest_plasmon_eV": 13.09, "interband_onset_eV": null, "reflectance_percent": {"450 nm": 58, "550 nm": 56, "633 nm": 59, "650 nm": 60}, "permittivity_at_633_nm": {"ε1": -1.5, "ε2": 27}, "interband_ε2": {"0.5 eV": 82, "0.75 eV": 51, "1 eV": 46, "1.25 eV": 39, "1.5 eV": 38, "2 eV": 26, "3 eV": 20, "5 eV": 13}, "plasmonic_quality_−ε1/ε2_at_633_nm": 0.06, "colour_CIELAB": {"L*": 80, "a*": 1, "b*": 0, "C*": 1}, "sunlight_absorbed_by_an_opaque_piece_percent": 38, "daylight_through_a_10_nm_film_percent": 17, "width_of_hyperbolic_range_eV": 0.0, "absorption_of_a_small_sphere_in_water_um2_per_um3": {"400 to 700 nm": 11, "700 to 1350 nm": 3.7}, "mean_interband_ε2_from_800_to_2500_nm": 48}, "structure": {"cell": {"a": 3.085, "c": 6.191}, "sites": [["Ti", "1a", 0, 0, 0], ["V", "1a", 0, 0, 0.5076], ["Mo", "1b", 0.5, 0.5, 0.7437], ["Mn", "1b", 0.5, 0.5, 0.2652]], "relaxed_in": "r²SCAN", "starting_structure": "a calculated one from the Alexandria database"}, "ground_state": {"method": "r²SCAN", "program": "dft", "energy_above_hull_meV_per_atom": 74, "magnetic_order": "antiferromagnetic"}, "notes_on_the_results": {"notes": ["The free electrons' plasma energy is 3.61 eV (4.3 across c and 1.4 along c). The plasmon is given for light polarised across c, where the crystal conducts best. That polarisation's ε₁ first rises through zero at 2.07 eV, but with an ε₂ of 25 that is too damped to count as a plasmon. The lowest zero that is sharp, or has little loss, is the plasmon at 13.09 eV.", "For light polarised across c, the ε₂ of the transitions between bands is already over 1 at 0.3 eV, the lowest energy that is looked at, so no onset is given. A clear window, in which it stays under 1 just above the plasmon, is looked for only where the plasmon lies under 5 eV.", "The absorption of a small sphere of it in water has no strong, clear peak between 0.5 and 5 eV, but rises to 37 μm² per μm³ by 5 eV. The sphere's plasmon needs ε₁ near −3.5 and a small ε₂.", "From 0.3 eV, the lowest energy that is looked at, to 1.53 eV, ε₁ is negative for one polarisation and positive for another, and that is the widest of several such stretches. But to count as hyperbolic it has to be larger in size than ε₂ in both, and no such range is 0.05 eV wide. Within that stretch it comes nearest at 0.74 eV, where ε is −24 + 56i across c and 22 + 52i along c."]}, "run_times": {"this_property": ["r²SCAN single point with independent-particle optics (8 atoms, 1,800 k-points, 900-point k-mesh for the optics, 133 bands, k·p interpolation between the k-points, spin-polarised): 1.9 min on 16 vCPUs (AMD EPYC)."]}}